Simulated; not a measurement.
{"formula": "VNiPt", "space_group": "Imm2", "property": "orbital make-up of the electronic states", "method": {"name": "r²SCAN, with Löwdin's projections of the states", "program": "our DFT code", "known_error": "In our tests on 61 crystals, our DFT code and VASP agreed within 0.05 eV on a centre and 1 point on a share nine times in ten, but another choice of orbitals often changes a share by 10 to 60% of itself, and typically moves a centre by 0.1 eV, or by 0.3 for an early metal's d and 0.7 for a metal's p."}, "notes": ["Our DFT code projects the states on free atoms' orbitals, made orthogonal by Löwdin's method, and our own script averages over energy, so counts and shares are approximate.", "A shell's centre is the mean energy of the middle 80% of its filled states, over all its element's atoms, and its marks are the means around their 10% and 90% points. Its count includes its share of the bonds, so a formally empty shell has one too.", "Energies are from the Fermi level, and states are counted down to −12 eV, or −17 for V 3d. A shell may have gaps between its marks, so its centre is a mean and needn't be a level. Weight in a distant band can pull a mark far out, and the centre too.", "Densities of states are of both spins, and are converged to about 5%, except beside narrow peaks and in dips. Those at the Fermi level are averaged over about 0.1 eV, so beside a steep edge they take in its tail.", "The rest of the states lies in shells that aren't named, such as most elements' outer s, or in no orbital, as between the atoms. Most metals' empty p shells aren't projected on, so their neighbours' counts and shares take in part of that weight.", "These states are calculated without spin–orbit coupling, which would split Pt 5d."], "structure": {"cell": {"a": 2.667, "b": 3.62, "c": 7.97}, "sites": [["V", "2a", 0, 0, 0], ["Ni", "2a", 0, 0, 0.3439], ["Pt", "2a", 0, 0, 0.6718]], "relaxed_in": "r²SCAN", "starting_structure": "a calculated one from the Open Quantum Materials Database"}, "values": {"filled_shells": {"V 3d": {"electrons_per_atom": 3.9, "centre_eV": -2.17, "lower_mark_eV": -5.3, "upper_mark_eV": -0.3}, "Ni 3d": {"electrons_per_atom": 8.8, "centre_eV": -1.86, "lower_mark_eV": -3.9, "upper_mark_eV": -0.7}, "Pt 5d": {"electrons_per_atom": 8.9, "centre_eV": -4.35, "lower_mark_eV": -6.1, "upper_mark_eV": -1.6}}, "states_at_the_fermi_level_per_eV_per_atom": 0.77, "mean_states_per_eV_per_atom_in_ranges_from_the_fermi_level": {"−1.5 to 0 eV": 1.41, "−0.3 to 0 eV": 0.81, "0 to 0.3 eV": 0.72, "0 to 1.5 eV": 0.96}, "shares_at_the_fermi_level_percent": {"V 3d": 51, "Ni 3d": 29, "Pt 5d": 11, "the rest": 8}, "states_at_the_fermi_level_per_eV_per_atom_of_its_element": {"V 3d": 1.19, "Ni 3d": 0.67, "Pt 5d": 0.27}}, "ground_state": {"method": "r²SCAN", "program": "our DFT code", "energy_above_hull_meV_per_atom": 27, "magnetic_order": "none"}, "notes_on_the_results": {"notes": ["Within 1.5 eV of the Fermi level the density of states, per eV and atom and averaged over about 0.1 eV, is highest (2.41) at −1.05 eV. It stays above half of that from −2.78 to −0.63 eV, which reaches beyond those 1.5 eV. Within 1.5 eV of the Fermi level it is lowest (0.64) at +0.35 eV."]}, "run_times": {"this_property": ["Our DFT code, r²SCAN single point with density of states (3 atoms, 14×14×14 k-mesh, 26×26×26 k-mesh for the density of states): 27 s on 16 vCPUs (AMD EPYC)."]}}